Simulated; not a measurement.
{"material": "amorphous Al₀.₇Si₀.₃N₁.₁ on 4H-SiC", "family": "amorphous insulators on GaN and silicon carbide", "design": {"channel": "4H-SiC", "host": "Al", "guest": "Si", "share": 0.3, "nitrogen": 1}, "what": "one periodic stack of partly crystallised Al₀.₇Si₀.₃N₁.₁ and 4H-SiC(0001), with two interfaces", "formula": "Al42C120H24N74Si138", "method": "Quenched from the melt with the learned potential PET-MAD, and partly relaxed in r²SCAN with the channel's inner planes held. The barriers use this stack's line-up, HSE06 edges for the channel, and dielectric-dependent PBE0 edges for the vibrating glass. The channel is two mirrored halves, whose backs are capped with hydrogen and face each other across a gap.", "check_against_measurements": {"summary": "Barriers for holes were compared with 18 photoemission values from three groups, mostly of simple oxides on GaN. A change of insulator within one group's values was 0.63 eV off, against 1.03 eV for predicting no change, but among the metal oxides alone it was hardly better than predicting no change. Barriers for electrons failed the same check (1.6 eV off, no better than no change), and oxynitrides, the interface's own dipole and the other properties are unchecked.", "properties": {"barrier for holes": {"bar": "missed, with an error in a change of 0.63 eV, where 0.5 was allowed and predicting no change gives 1.03", "least_change_taken_as_resolved": "0.65 eV"}}, "failed": {"barrier for electrons": "an error in a change of 1.63 eV, against a bar of 0.50 and 1.60 for predicting no change"}}, "known_limit": "Against 12 measured cases on GaN and SiC, ten of this method's conduction edges were within about 0.8 eV, as often high as low. MgO's was about 3 eV too low, and that of an oxide of Al and Ti 1.5 eV too high. So a change in the barrier for electrons between insulators was no better than predicting none.", "caveats": ["By our own rule, a cell is partly crystallised if its cations' strongest Bragg peak is over half a perfect crystal's. Glassy ones have 0.15 to 0.4 of it, and some lie between.", "The hybrid's gaps of these glasses can miss those of real films by about 2 eV either way. Silica's is 9.9 eV against a measured 8.9 (Afanas'ev and Stesmans, 2000), and MgO's barriers on GaN are 2.3 eV for holes and 0.1 for electrons, against a measured 1.2 and 2.8 (Supardan and colleagues, 2019)."], "quench_ps": 13.8, "partly_crystallised": true, "strongest_bragg_peak_of_the_cations": 0.502, "barriers_ev": {"electrons": 0.474, "holes": 0.603}, "r2scan_gap_at_one_k_point_ev": 2.157, "largest_force_left_ev_angstrom": 0.107, "structure_from_learned_potential": {"lattice_angstrom": [[9.228, 5.328, 0.0], [-9.228, 5.328, 0.0], [0.0, 0.0, 45.006]], "sites_fractional": [["Si", 0.0013, 0.51, 0.6099], ["Si", 0.1695, 0.8435, 0.6089], ["Si", 0.0039, 0.0109, 0.6076], ["Si", 0.1732, 0.3438, 0.6083], ["Si", 0.3377, 0.6776, 0.6084], ["Si", 0.338, 0.1803, 0.6086], ["Si", 0.5035, 0.5081, 0.609], ["Si", 0.6676, 0.8418, 0.6084], ["Si", 0.5033, 0.0097, 0.6096], ["Si", 0.67, 0.3433, 0.6115], ["Si", 0.8384, 0.6757, 0.6095], ["Si", 0.8375, 0.1786, 0.6086], ["C", 0.1682, 0.6744, 0.5953], ["C", 0.3361, 0.0098, 0.5953], ["C", 0.1695, 0.1762, 0.5938], ["C", 0.338, 0.5092, 0.5947], ["C", 0.5026, 0.8415, 0.5941], ["C", 0.5056, 0.3431, 0.5952], ["C", 0.6701, 0.6742, 0.5955], ["C", 0.8352, 0.0088, 0.5948], ["C", 0.6699, 0.1768, 0.5956], ["C", 0.836, 0.5079, 0.5954], ["C", 0.0025, 0.8416, 0.5947], ["C", 0.0051, 0.3439, 0.5954], ["Si", 0.1665, 0.6678, 0.5532], ["Si", 0.3337, 0.0016, 0.5533], ["Si", 0.167, 0.1681, 0.5525], ["Si", 0.3342, 0.5013, 0.5528], ["Si", 0.5004, 0.8346, 0.5528], ["Si", 0.5014, 0.3349, 0.5532], ["Si", 0.667, 0.6675, 0.5532], ["Si", 0.8332, 0.0014, 0.5529], ["Si", 0.667, 0.1686, 0.5535], ["Si", 0.8336, 0.5011, 0.5534], ["Si", 0.0004, 0.8343, 0.5529], ["Si", 0.0007, 0.3352, 0.5531], ["C", 0.1667, 0.5, 0.5391], ["C", 0.3333, 0.8333, 0.5391], ["C", 0.1667, 1.0, 0.5391], ["C", 0.3333, 0.3333, 0.5391], ["C", 0.5, 0.6667, 0.5391], ["C", 0.5, 0.1667, 0.5391], ["C", 0.6667, 0.5, 0.5391], ["C", 0.8333, 0.8333, 0.5391], ["C", 0.6667, 1.0, 0.5391], ["C", 0.8333, 0.3333, 0.5391], ["C", 0.0, 0.6667, 0.5391], ["C", 0.0, 0.1667, 0.5391], ["Si", 0.1667, 0.5, 0.497], ["Si", 0.3333, 0.8333, 0.497], ["Si", 0.1667, 1.0, 0.497], ["Si", 0.3333, 0.3333, 0.497], ["Si", 0.5, 0.6667, 0.497], ["Si", 0.5, 0.1667, 0.497], ["Si", 0.6667, 0.5, 0.497], ["Si", 0.8333, 0.8333, 0.497], ["Si", 0.6667, 1.0, 0.497], ["Si", 0.8333, 0.3333, 0.497], ["Si", 0.0, 0.6667, 0.497], ["Si", 0.0, 0.1667, 0.497], ["C", 0.1667, 0.6667, 0.483], ["C", 0.3333, 0.0, 0.483], ["C", 0.1667, 0.1667, 0.483], ["C", 0.3333, 0.5, 0.483], ["C", 0.5, 0.8333, 0.483], ["C", 0.5, 0.3333, 0.483], ["C", 0.6667, 0.6667, 0.483], ["C", 0.8333, 0.0, 0.483], ["C", 0.6667, 0.1667, 0.483], ["C", 0.8333, 0.5, 0.483], ["C", 0.0, 0.8333, 0.483], ["C", 0.0, 0.3333, 0.483], ["Si", 0.1667, 0.6667, 0.4411], ["Si", 0.3333, 0.0, 0.4411], ["Si", 0.1667, 0.1667, 0.4411], ["Si", 0.3333, 0.5, 0.4411], ["Si", 0.5, 0.8333, 0.4411], ["Si", 0.5, 0.3333, 0.4411], ["Si", 0.6667, 0.6667, 0.4411], ["Si", 0.8333, 0.0, 0.4411], ["Si", 0.6667, 0.1667, 0.4411], ["Si", 0.8333, 0.5, 0.4411], ["Si", 0.0, 0.8333, 0.4411], ["Si", 0.0, 0.3333, 0.4411], ["C", 1.0, 0.5, 0.4272], ["C", 0.1667, 0.8333, 0.4272], ["C", 0.0, 0.0, 0.4272], ["C", 0.1667, 0.3333, 0.4272], ["C", 0.3333, 0.6667, 0.4272], ["C", 0.3333, 0.1667, 0.4272], ["C", 0.5, 0.5, 0.4272], ["C", 0.6667, 0.8333, 0.4272], ["C", 0.5, 1.0, 0.4272], ["C", 0.6667, 0.3333, 0.4272], ["C", 0.8333, 0.6667, 0.4272], ["C", 0.8333, 0.1667, 0.4272], ["Si", 1.0, 0.5, 0.3851], ["Si", 0.1667, 0.8333, 0.3851], ["Si", 0.0, 0.0, 0.3851], ["Si", 0.1667, 0.3333, 0.3851], ["Si", 0.3333, 0.6667, 0.3851], ["Si", 0.3333, 0.1667, 0.3851], ["Si", 0.5, 0.5, 0.3851], ["Si", 0.6667, 0.8333, 0.3851], ["Si", 0.5, 1.0, 0.3851], ["Si", 0.6667, 0.3333, 0.3851], ["Si", 0.8333, 0.6667, 0.3851], ["Si", 0.8333, 0.1667, 0.3851], ["C", 0.1667, 0.6667, 0.3711], ["C", 0.3333, 0.0, 0.3711], ["C", 0.1667, 0.1667, 0.3711], ["C", 0.3333, 0.5, 0.3711], ["C", 0.5, 0.8333, 0.3711], ["C", 0.5, 0.3333, 0.3711], ["C", 0.6667, 0.6667, 0.3711], ["C", 0.8333, 0.0, 0.3711], ["C", 0.6667, 0.1667, 0.3711], ["C", 0.8333, 0.5, 0.3711], ["C", 0.0, 0.8333, 0.3711], ["C", 0.0, 0.3333, 0.3711], ["H", 0.1667, 0.6667, 0.3473], ["H", 0.3333, 0.0, 0.3473], ["H", 0.1667, 0.1667, 0.3473], ["H", 0.3333, 0.5, 0.3473], ["H", 0.5, 0.8333, 0.3473], ["H", 0.5, 0.3333, 0.3473], ["H", 0.6667, 0.6667, 0.3473], ["H", 0.8333, 0.0, 0.3473], ["H", 0.6667, 0.1667, 0.3473], ["H", 0.8333, 0.5, 0.3473], ["H", 0.0, 0.8333, 0.3473], ["H", 0.0, 0.3333, 0.3473], ["Si", 0.9992, 0.4997, 0.9999], ["Si", 0.1666, 0.8323, 0.9996], ["Si", 0.9997, 0.001, 0.9997], ["Si", 0.166, 0.3332, 0.0], ["Si", 0.3335, 0.6657, 0.001], ["Si", 0.3321, 0.1684, 0.9996], ["Si", 0.4989, 0.503, 0.9974], ["Si", 0.664, 0.8313, 0.0002], ["Si", 0.4966, 0.0004, 0.999], ["Si", 0.6678, 0.3344, 0.9991], ["Si", 0.8309, 0.6628, 0.9988], ["Si", 0.8306, 0.1653, 0.9988], ["C", 0.165, 0.6658, 0.0139], ["C", 0.3302, 0.0003, 0.0139], ["C", 0.1659, 0.1663, 0.0142], ["C", 0.3331, 0.4982, 0.0143], ["C", 0.4991, 0.8349, 0.0145], ["C", 0.5003, 0.3351, 0.0122], ["C", 0.6659, 0.6648, 0.0136], ["C", 0.833, 0.0005, 0.0133], ["C", 0.6662, 0.1672, 0.0133], ["C", 0.8327, 0.4988, 0.014], ["C", 0.9982, 0.8325, 0.013], ["C", 0.9979, 0.3327, 0.0135], ["Si", 0.1663, 0.6665, 0.0559], ["Si", 0.3327, 1.0, 0.0557], ["Si", 0.1667, 0.1664, 0.056], ["Si", 0.3339, 0.4997, 0.0558], ["Si", 0.5, 0.8338, 0.0559], ["Si", 0.5002, 0.3341, 0.0552], ["Si", 0.6662, 0.6659, 0.0555], ["Si", 0.8332, 0.0002, 0.0556], ["Si", 0.6668, 0.1668, 0.0555], ["Si", 0.8331, 0.4996, 0.0559], ["Si", 0.9996, 0.8333, 0.0555], ["Si", 0.9994, 0.3333, 0.0557], ["C", 0.1667, 0.5, 0.0698], ["C", 0.3333, 0.8333, 0.0698], ["C", 0.1667, 1.0, 0.0698], ["C", 0.3333, 0.3333, 0.0698], ["C", 0.5, 0.6667, 0.0698], ["C", 0.5, 0.1667, 0.0698], ["C", 0.6667, 0.5, 0.0698], ["C", 0.8333, 0.8333, 0.0698], ["C", 0.6667, 1.0, 0.0698], ["C", 0.8333, 0.3333, 0.0698], ["C", 0.0, 0.6667, 0.0698], ["C", 0.0, 0.1667, 0.0698], ["Si", 0.1667, 0.5, 0.1119], ["Si", 0.3333, 0.8333, 0.1119], ["Si", 0.1667, 1.0, 0.1119], ["Si", 0.3333, 0.3333, 0.1119], ["Si", 0.5, 0.6667, 0.1119], ["Si", 0.5, 0.1667, 0.1119], ["Si", 0.6667, 0.5, 0.1119], ["Si", 0.8333, 0.8333, 0.1119], ["Si", 0.6667, 1.0, 0.1119], ["Si", 0.8333, 0.3333, 0.1119], ["Si", 0.0, 0.6667, 0.1119], ["Si", 0.0, 0.1667, 0.1119], ["C", 0.1667, 0.6667, 0.1259], ["C", 0.3333, 0.0, 0.1259], ["C", 0.1667, 0.1667, 0.1259], ["C", 0.3333, 0.5, 0.1259], ["C", 0.5, 0.8333, 0.1259], ["C", 0.5, 0.3333, 0.1259], ["C", 0.6667, 0.6667, 0.1259], ["C", 0.8333, 0.0, 0.1259], ["C", 0.6667, 0.1667, 0.1259], ["C", 0.8333, 0.5, 0.1259], ["C", 0.0, 0.8333, 0.1259], ["C", 0.0, 0.3333, 0.1259], ["Si", 0.1667, 0.6667, 0.1678], ["Si", 0.3333, 0.0, 0.1678], ["Si", 0.1667, 0.1667, 0.1678], ["Si", 0.3333, 0.5, 0.1678], ["Si", 0.5, 0.8333, 0.1678], ["Si", 0.5, 0.3333, 0.1678], ["Si", 0.6667, 0.6667, 0.1678], ["Si", 0.8333, 0.0, 0.1678], ["Si", 0.6667, 0.1667, 0.1678], ["Si", 0.8333, 0.5, 0.1678], ["Si", 0.0, 0.8333, 0.1678], ["Si", 0.0, 0.3333, 0.1678], ["C", 1.0, 0.5, 0.1817], ["C", 0.1667, 0.8333, 0.1817], ["C", 0.0, 0.0, 0.1817], ["C", 0.1667, 0.3333, 0.1817], ["C", 0.3333, 0.6667, 0.1817], ["C", 0.3333, 0.1667, 0.1817], ["C", 0.5, 0.5, 0.1817], ["C", 0.6667, 0.8333, 0.1817], ["C", 0.5, 1.0, 0.1817], ["C", 0.6667, 0.3333, 0.1817], ["C", 0.8333, 0.6667, 0.1817], ["C", 0.8333, 0.1667, 0.1817], ["Si", 1.0, 0.5, 0.2238], ["Si", 0.1667, 0.8333, 0.2238], ["Si", 0.0, 0.0, 0.2238], ["Si", 0.1667, 0.3333, 0.2238], ["Si", 0.3333, 0.6667, 0.2238], ["Si", 0.3333, 0.1667, 0.2238], ["Si", 0.5, 0.5, 0.2238], ["Si", 0.6667, 0.8333, 0.2238], ["Si", 0.5, 1.0, 0.2238], ["Si", 0.6667, 0.3333, 0.2238], ["Si", 0.8333, 0.6667, 0.2238], ["Si", 0.8333, 0.1667, 0.2238], ["C", 0.1667, 0.6667, 0.2378], ["C", 0.3333, 0.0, 0.2378], ["C", 0.1667, 0.1667, 0.2378], ["C", 0.3333, 0.5, 0.2378], ["C", 0.5, 0.8333, 0.2378], ["C", 0.5, 0.3333, 0.2378], ["C", 0.6667, 0.6667, 0.2378], ["C", 0.8333, 0.0, 0.2378], ["C", 0.6667, 0.1667, 0.2378], ["C", 0.8333, 0.5, 0.2378], ["C", 0.0, 0.8333, 0.2378], ["C", 0.0, 0.3333, 0.2378], ["H", 0.1667, 0.6667, 0.2616], ["H", 0.3333, 0.0, 0.2616], ["H", 0.1667, 0.1667, 0.2616], ["H", 0.3333, 0.5, 0.2616], ["H", 0.5, 0.8333, 0.2616], ["H", 0.5, 0.3333, 0.2616], ["H", 0.6667, 0.6667, 0.2616], ["H", 0.8333, 0.0, 0.2616], ["H", 0.6667, 0.1667, 0.2616], ["H", 0.8333, 0.5, 0.2616], ["H", 0.0, 0.8333, 0.2616], ["H", 0.0, 0.3333, 0.2616], ["N", 0.7143, 0.046, 0.7006], ["N", 0.3085, 0.8332, 0.7029], ["N", 0.1514, 0.0092, 0.811], ["N", 0.4871, 0.7311, 0.9138], ["Al", 0.0218, 0.2006, 0.7686], ["Al", 0.3033, 0.9838, 0.8303], ["Al", 0.5147, 0.8952, 0.8241], ["N", 0.5566, 0.0753, 0.7511], ["Al", 0.0065, 0.8369, 0.8326], ["Al", 0.343, 0.8553, 0.663], ["Al", 0.1713, 0.56, 0.7767], ["Si", 0.8361, 0.729, 0.718], ["Al", 0.8397, 0.8523, 0.662], ["Al", 0.0634, 0.1041, 0.8296], ["Al", 0.8431, 0.8302, 0.8866], ["N", 0.3438, 0.8618, 0.8052], ["Si", 0.4773, 0.1393, 0.8898], ["Al", 0.8654, 0.5065, 0.8152], ["N", 0.6224, 0.1052, 0.9036], ["Si", 0.1885, 0.8888, 0.715], ["Al", 0.1667, 0.3316, 0.8874], ["N", 0.67, 0.8443, 0.6474], ["N", 0.1641, 0.53, 0.7028], ["Al", 0.2431, 0.0804, 0.7747], ["Al", 0.7538, 0.0289, 0.7909], ["Al", 0.503, 0.6828, 0.6649], ["Si", 0.3582, 0.6754, 0.8877], ["N", 0.0274, 0.188, 0.7035], ["N", 0.1471, 0.3115, 0.9624], ["N", 0.5392, 0.3218, 0.9025], ["Si", 0.1994, 0.1919, 0.7167], ["Si", 0.7105, 0.1352, 0.731], ["N", 0.1485, 0.8033, 0.8493], ["Al", 0.8261, 0.1614, 0.8916], ["N", 0.9987, 0.4977, 0.9596], ["N", 0.4981, 0.507, 0.6488], ["Al", 0.6534, 0.1591, 0.9445], ["N", 0.85, 0.4922, 0.9072], ["N", 0.6574, 0.8239, 0.9626], ["N", 0.8432, 0.6843, 0.6487], ["Al", 0.4784, 0.3966, 0.7894], ["Al", 0.5064, 0.5333, 0.721], ["Si", 0.5886, 0.1853, 0.782], ["N", 0.2947, 0.574, 0.8096], ["Al", 0.7212, 0.7116, 0.7836], ["Al", 0.6685, 0.0157, 0.6623], ["N", 0.3082, 0.5119, 0.8737], ["Al", 0.8118, 0.9797, 0.9448], ["N", 0.332, 0.6989, 0.7545], ["Si", 0.6632, 0.5573, 0.8415], ["N", 0.003, 0.5137, 0.6501], ["N", 0.6283, 0.8266, 0.7967], ["N", 0.4485, 0.8162, 0.862], ["Al", 0.3273, 0.0031, 0.9455], ["N", 0.6861, 0.5757, 0.7044], ["N", 0.811, 0.6665, 0.8165], ["N", 0.4908, 0.0213, 0.9619], ["N", 0.8485, 0.6536, 0.9607], ["Si", 0.9823, 0.3004, 0.8342], ["Al", 0.0034, 0.4888, 0.8861], ["Al", 0.0342, 0.363, 0.7191], ["Al", 0.8294, 0.3443, 0.6654], ["N", 0.4665, 0.6709, 0.704], ["Si", 0.8949, 0.414, 0.7598], ["N", 0.8566, 0.7575, 0.7552], ["N", 0.3274, 0.1959, 0.646], ["N", 0.3381, 0.681, 0.647], ["N", 0.3237, 0.1756, 0.9595], ["N", 0.6309, 0.0903, 0.8087], ["N", 0.5058, 0.0025, 0.6469], ["N", 0.7086, 0.6294, 0.8767], ["N", 0.9457, 0.1558, 0.8067], ["Al", 0.0192, 0.7452, 0.7578], ["N", 0.498, 0.5146, 0.9585], ["N", 0.1727, 0.1927, 0.9094], ["Al", 0.1755, 0.5191, 0.6634], ["N", 0.8324, 0.0787, 0.7512], ["N", 0.3053, 0.0071, 0.9038], ["N", 0.1706, 0.8493, 0.648], ["N", 0.008, 0.8376, 0.9065], ["N", 0.7537, 0.3542, 0.7842], ["Al", 0.3728, 0.8919, 0.7636], ["Si", 0.7008, 0.463, 0.8868], ["Al", 0.6588, 0.215, 0.8416], ["N", 0.4851, 0.4804, 0.8267], ["Al", 0.502, 0.3553, 0.9419], ["N", 0.3452, 0.3488, 0.7015], ["N", 0.1492, 0.2963, 0.8439], ["N", 0.0028, 0.003, 0.9594], ["Al", 0.5867, 0.9088, 0.8962], ["N", 0.8277, 0.2204, 0.8543], ["Si", 0.8413, 0.502, 0.9454], ["Al", 0.0114, 0.1837, 0.6621], ["N", 0.2076, 0.9074, 0.7534], ["N", 0.9848, 0.962, 0.8586], ["Si", 0.3203, 0.4704, 0.8377], ["Si", 0.3195, 0.6804, 0.7158], ["Si", 0.3443, 0.3468, 0.6635], ["N", 0.0062, 0.0166, 0.6464], ["Al", 0.1864, 0.6652, 0.9455], ["N", 0.1695, 0.8296, 0.9601], ["Al", 0.674, 0.5164, 0.6662], ["Al", 0.0087, 0.6864, 0.6675], ["Si", 0.1648, 0.1766, 0.9466], ["N", 0.8249, 0.1607, 0.9587], ["N", 0.5273, 0.5523, 0.7644], ["N", 0.8493, 0.8802, 0.7016], ["Si", 0.4961, 0.6779, 0.9484], ["N", 0.1983, 0.042, 0.701], ["N", 0.0253, 0.4926, 0.8379], ["N", 0.8438, 0.1861, 0.648], ["N", 0.6846, 0.3631, 0.6496], ["N", 0.1745, 0.1833, 0.7542], ["Al", 0.0006, 0.3285, 0.9452], ["N", 0.0026, 0.329, 0.9039], ["N", 0.186, 0.6574, 0.9025], ["Si", 0.854, 0.0274, 0.7155], ["N", 0.4638, 0.1159, 0.8526], ["N", 0.8346, 0.3265, 0.7226], ["N", 0.0072, 0.7353, 0.7085], ["Al", 0.4547, 0.6683, 0.7813], ["N", 0.7112, 0.4191, 0.8478], ["N", 0.6778, 0.3462, 0.959], ["N", 0.787, 0.968, 0.903], ["N", 0.3372, 0.6617, 0.9636], ["N", 0.1818, 0.3516, 0.6482], ["N", 0.0457, 0.3809, 0.7602], ["Al", 0.221, 0.6926, 0.8308], ["Al", 0.9979, 0.8252, 0.9465], ["Al", 0.1815, 0.0257, 0.6612], ["N", 0.0066, 0.5879, 0.7767], ["Al", 0.1236, 0.0245, 0.8919], ["Al", 0.1641, 0.8127, 0.8906], ["N", 0.4418, 0.2112, 0.785]]}, "structure_after_r2scan": {"lattice_angstrom": [[9.228, 5.328, 0.0], [-9.228, 5.328, 0.0], [0.0, 0.0, 45.006]], "sites_fractional": [["Si", 0.9999, 0.5053, 0.61], ["Si", 0.1683, 0.8387, 0.6089], ["Si", 0.0025, 0.0057, 0.6078], ["Si", 0.1716, 0.3388, 0.6084], ["Si", 0.3362, 0.6726, 0.6085], ["Si", 0.3363, 0.1753, 0.6089], ["Si", 0.5015, 0.5028, 0.609], ["Si", 0.6662, 0.8366, 0.6086], ["Si", 0.502, 0.0049, 0.61], ["Si", 0.6687, 0.3384, 0.6116], ["Si", 0.8368, 0.6708, 0.6094], ["Si", 0.8359, 0.1736, 0.6089], ["C", 0.1672, 0.6703, 0.5955], ["C", 0.335, 0.0056, 0.5956], ["C", 0.168, 0.1717, 0.5941], ["C", 0.3364, 0.5048, 0.595], ["C", 0.5013, 0.8373, 0.5943], ["C", 0.504, 0.3385, 0.5954], ["C", 0.6686, 0.6697, 0.5956], ["C", 0.8341, 0.0046, 0.5951], ["C", 0.6687, 0.1723, 0.5958], ["C", 0.8348, 0.5038, 0.5955], ["C", 0.0014, 0.8374, 0.5949], ["C", 0.0036, 0.3396, 0.5957], ["Si", 0.1663, 0.6671, 0.5532], ["Si", 0.3337, 0.001, 0.5534], ["Si", 0.1667, 0.1675, 0.5526], ["Si", 0.334, 0.5007, 0.5529], ["Si", 0.5002, 0.8339, 0.5529], ["Si", 0.5012, 0.3342, 0.5533], ["Si", 0.6668, 0.6667, 0.5532], ["Si", 0.8331, 0.0008, 0.553], ["Si", 0.6668, 0.1678, 0.5535], ["Si", 0.8335, 0.5005, 0.5534], ["Si", 0.0002, 0.8337, 0.5529], ["Si", 0.0005, 0.3345, 0.5532], ["C", 0.1667, 0.5, 0.5391], ["C", 0.3333, 0.8333, 0.5391], ["C", 0.1667, 1.0, 0.5391], ["C", 0.3333, 0.3333, 0.5391], ["C", 0.5, 0.6667, 0.5391], ["C", 0.5, 0.1667, 0.5391], ["C", 0.6667, 0.5, 0.5391], ["C", 0.8333, 0.8333, 0.5391], ["C", 0.6667, 1.0, 0.5391], ["C", 0.8333, 0.3333, 0.5391], ["C", 0.0, 0.6667, 0.5391], ["C", 0.0, 0.1667, 0.5391], ["Si", 0.1667, 0.5, 0.497], ["Si", 0.3333, 0.8333, 0.497], ["Si", 0.1667, 1.0, 0.497], ["Si", 0.3333, 0.3333, 0.497], ["Si", 0.5, 0.6667, 0.497], ["Si", 0.5, 0.1667, 0.497], ["Si", 0.6667, 0.5, 0.497], ["Si", 0.8333, 0.8333, 0.497], ["Si", 0.6667, 1.0, 0.497], ["Si", 0.8333, 0.3333, 0.497], ["Si", 0.0, 0.6667, 0.497], ["Si", 0.0, 0.1667, 0.497], ["C", 0.1667, 0.6667, 0.483], ["C", 0.3333, 0.0, 0.483], ["C", 0.1667, 0.1667, 0.483], ["C", 0.3333, 0.5, 0.483], ["C", 0.5, 0.8333, 0.483], ["C", 0.5, 0.3333, 0.483], ["C", 0.6667, 0.6667, 0.483], ["C", 0.8333, 0.0, 0.483], ["C", 0.6667, 0.1667, 0.483], ["C", 0.8333, 0.5, 0.483], ["C", 0.0, 0.8333, 0.483], ["C", 0.0, 0.3333, 0.483], ["Si", 0.1667, 0.6667, 0.4411], ["Si", 0.3333, 0.0, 0.4411], ["Si", 0.1667, 0.1667, 0.4411], ["Si", 0.3333, 0.5, 0.4411], ["Si", 0.5, 0.8333, 0.4411], ["Si", 0.5, 0.3333, 0.4411], ["Si", 0.6667, 0.6667, 0.4411], ["Si", 0.8333, 0.0, 0.4411], ["Si", 0.6667, 0.1667, 0.4411], ["Si", 0.8333, 0.5, 0.4411], ["Si", 0.0, 0.8333, 0.4411], ["Si", 0.0, 0.3333, 0.4411], ["C", 1.0, 0.5, 0.4272], ["C", 0.1667, 0.8333, 0.4272], ["C", 0.0, 0.0, 0.4272], ["C", 0.1667, 0.3333, 0.4272], ["C", 0.3333, 0.6667, 0.4272], ["C", 0.3333, 0.1667, 0.4272], ["C", 0.5, 0.5, 0.4272], ["C", 0.6667, 0.8333, 0.4272], ["C", 0.5, 1.0, 0.4272], ["C", 0.6667, 0.3333, 0.4272], ["C", 0.8333, 0.6667, 0.4272], ["C", 0.8333, 0.1667, 0.4272], ["Si", 1.0, 0.5, 0.3851], ["Si", 0.1667, 0.8333, 0.3851], ["Si", 0.0, 0.0, 0.3851], ["Si", 0.1667, 0.3333, 0.3851], ["Si", 0.3333, 0.6667, 0.3851], ["Si", 0.3333, 0.1667, 0.3851], ["Si", 0.5, 0.5, 0.3851], ["Si", 0.6667, 0.8333, 0.3851], ["Si", 0.5, 1.0, 0.3851], ["Si", 0.6667, 0.3333, 0.3851], ["Si", 0.8333, 0.6667, 0.3851], ["Si", 0.8333, 0.1667, 0.3851], ["C", 0.1667, 0.6667, 0.3711], ["C", 0.3333, 0.0, 0.3711], ["C", 0.1667, 0.1667, 0.3711], ["C", 0.3333, 0.5, 0.3711], ["C", 0.5, 0.8333, 0.3711], ["C", 0.5, 0.3333, 0.3711], ["C", 0.6667, 0.6667, 0.3711], ["C", 0.8333, 0.0, 0.3711], ["C", 0.6667, 0.1667, 0.3711], ["C", 0.8333, 0.5, 0.3711], ["C", 0.0, 0.8333, 0.3711], ["C", 0.0, 0.3333, 0.3711], ["H", 0.1667, 0.6667, 0.3473], ["H", 0.3333, 0.0, 0.3473], ["H", 0.1667, 0.1667, 0.3473], ["H", 0.3333, 0.5, 0.3473], ["H", 0.5, 0.8333, 0.3473], ["H", 0.5, 0.3333, 0.3473], ["H", 0.6667, 0.6667, 0.3473], ["H", 0.8333, 0.0, 0.3473], ["H", 0.6667, 0.1667, 0.3473], ["H", 0.8333, 0.5, 0.3473], ["H", 0.0, 0.8333, 0.3473], ["H", 0.0, 0.3333, 0.3473], ["Si", 0.9983, 0.4958, 0.0001], ["Si", 0.1658, 0.8283, 0.9999], ["Si", 0.9984, 0.9968, 0.9999], ["Si", 0.1649, 0.3295, 0.9999], ["Si", 0.333, 0.6624, 0.0011], ["Si", 0.3306, 0.1646, 0.9999], ["Si", 0.4978, 0.4988, 0.9979], ["Si", 0.6621, 0.8271, 0.0004], ["Si", 0.4955, 0.9975, 0.9992], ["Si", 0.6668, 0.3308, 0.9994], ["Si", 0.8297, 0.6588, 0.999], ["Si", 0.829, 0.161, 0.999], ["C", 0.1642, 0.6623, 0.014], ["C", 0.3292, 0.9971, 0.014], ["C", 0.1648, 0.163, 0.0142], ["C", 0.3319, 0.495, 0.0144], ["C", 0.4982, 0.8322, 0.0146], ["C", 0.4993, 0.3313, 0.0124], ["C", 0.6651, 0.6615, 0.0138], ["C", 0.8318, 0.9968, 0.0133], ["C", 0.6654, 0.164, 0.0134], ["C", 0.8319, 0.4954, 0.0141], ["C", 0.9974, 0.8291, 0.013], ["C", 0.997, 0.3292, 0.0134], ["Si", 0.1661, 0.6659, 0.056], ["Si", 0.3323, 0.9994, 0.0558], ["Si", 0.1664, 0.1659, 0.056], ["Si", 0.3335, 0.499, 0.0558], ["Si", 0.4998, 0.8334, 0.0559], ["Si", 0.4999, 0.3334, 0.0553], ["Si", 0.6661, 0.6653, 0.0556], ["Si", 0.833, 0.9996, 0.0557], ["Si", 0.6667, 0.1663, 0.0556], ["Si", 0.8329, 0.499, 0.0559], ["Si", 0.9994, 0.8327, 0.0555], ["Si", 0.9992, 0.3326, 0.0557], ["C", 0.1667, 0.5, 0.0698], ["C", 0.3333, 0.8333, 0.0698], ["C", 0.1667, 1.0, 0.0698], ["C", 0.3333, 0.3333, 0.0698], ["C", 0.5, 0.6667, 0.0698], ["C", 0.5, 0.1667, 0.0698], ["C", 0.6667, 0.5, 0.0698], ["C", 0.8333, 0.8333, 0.0698], ["C", 0.6667, 1.0, 0.0698], ["C", 0.8333, 0.3333, 0.0698], ["C", 0.0, 0.6667, 0.0698], ["C", 0.0, 0.1667, 0.0698], ["Si", 0.1667, 0.5, 0.1119], ["Si", 0.3333, 0.8333, 0.1119], ["Si", 0.1667, 1.0, 0.1119], ["Si", 0.3333, 0.3333, 0.1119], ["Si", 0.5, 0.6667, 0.1119], ["Si", 0.5, 0.1667, 0.1119], ["Si", 0.6667, 0.5, 0.1119], ["Si", 0.8333, 0.8333, 0.1119], ["Si", 0.6667, 1.0, 0.1119], ["Si", 0.8333, 0.3333, 0.1119], ["Si", 0.0, 0.6667, 0.1119], ["Si", 0.0, 0.1667, 0.1119], ["C", 0.1667, 0.6667, 0.1259], ["C", 0.3333, 0.0, 0.1259], ["C", 0.1667, 0.1667, 0.1259], ["C", 0.3333, 0.5, 0.1259], ["C", 0.5, 0.8333, 0.1259], ["C", 0.5, 0.3333, 0.1259], ["C", 0.6667, 0.6667, 0.1259], ["C", 0.8333, 0.0, 0.1259], ["C", 0.6667, 0.1667, 0.1259], ["C", 0.8333, 0.5, 0.1259], ["C", 0.0, 0.8333, 0.1259], ["C", 0.0, 0.3333, 0.1259], ["Si", 0.1667, 0.6667, 0.1678], ["Si", 0.3333, 0.0, 0.1678], ["Si", 0.1667, 0.1667, 0.1678], ["Si", 0.3333, 0.5, 0.1678], ["Si", 0.5, 0.8333, 0.1678], ["Si", 0.5, 0.3333, 0.1678], ["Si", 0.6667, 0.6667, 0.1678], ["Si", 0.8333, 0.0, 0.1678], ["Si", 0.6667, 0.1667, 0.1678], ["Si", 0.8333, 0.5, 0.1678], ["Si", 0.0, 0.8333, 0.1678], ["Si", 0.0, 0.3333, 0.1678], ["C", 1.0, 0.5, 0.1817], ["C", 0.1667, 0.8333, 0.1817], ["C", 0.0, 0.0, 0.1817], ["C", 0.1667, 0.3333, 0.1817], ["C", 0.3333, 0.6667, 0.1817], ["C", 0.3333, 0.1667, 0.1817], ["C", 0.5, 0.5, 0.1817], ["C", 0.6667, 0.8333, 0.1817], ["C", 0.5, 1.0, 0.1817], ["C", 0.6667, 0.3333, 0.1817], ["C", 0.8333, 0.6667, 0.1817], ["C", 0.8333, 0.1667, 0.1817], ["Si", 1.0, 0.5, 0.2238], ["Si", 0.1667, 0.8333, 0.2238], ["Si", 0.0, 0.0, 0.2238], ["Si", 0.1667, 0.3333, 0.2238], ["Si", 0.3333, 0.6667, 0.2238], ["Si", 0.3333, 0.1667, 0.2238], ["Si", 0.5, 0.5, 0.2238], ["Si", 0.6667, 0.8333, 0.2238], ["Si", 0.5, 1.0, 0.2238], ["Si", 0.6667, 0.3333, 0.2238], ["Si", 0.8333, 0.6667, 0.2238], ["Si", 0.8333, 0.1667, 0.2238], ["C", 0.1667, 0.6667, 0.2378], ["C", 0.3333, 0.0, 0.2378], ["C", 0.1667, 0.1667, 0.2378], ["C", 0.3333, 0.5, 0.2378], ["C", 0.5, 0.8333, 0.2378], ["C", 0.5, 0.3333, 0.2378], ["C", 0.6667, 0.6667, 0.2378], ["C", 0.8333, 0.0, 0.2378], ["C", 0.6667, 0.1667, 0.2378], ["C", 0.8333, 0.5, 0.2378], ["C", 0.0, 0.8333, 0.2378], ["C", 0.0, 0.3333, 0.2378], ["H", 0.1667, 0.6667, 0.2616], ["H", 0.3333, 0.0, 0.2616], ["H", 0.1667, 0.1667, 0.2616], ["H", 0.3333, 0.5, 0.2616], ["H", 0.5, 0.8333, 0.2616], ["H", 0.5, 0.3333, 0.2616], ["H", 0.6667, 0.6667, 0.2616], ["H", 0.8333, 0.0, 0.2616], ["H", 0.6667, 0.1667, 0.2616], ["H", 0.8333, 0.5, 0.2616], ["H", 0.0, 0.8333, 0.2616], ["H", 0.0, 0.3333, 0.2616], ["N", 0.7115, 0.0311, 0.7008], ["N", 0.3038, 0.8182, 0.7028], ["N", 0.1474, 0.9917, 0.8111], ["N", 0.4857, 0.7179, 0.9137], ["Al", 0.017, 0.1836, 0.7688], ["Al", 0.2972, 0.964, 0.8307], ["Al", 0.5088, 0.8761, 0.824], ["N", 0.552, 0.0577, 0.7511], ["Al", 0.0012, 0.8196, 0.8328], ["Al", 0.3405, 0.8464, 0.6631], ["Al", 0.1675, 0.5424, 0.7759], ["Si", 0.834, 0.7156, 0.7182], ["Al", 0.8373, 0.8436, 0.6621], ["Al", 0.0594, 0.0871, 0.8295], ["Al", 0.8396, 0.8162, 0.8868], ["N", 0.3365, 0.8414, 0.8058], ["Si", 0.4725, 0.1251, 0.8899], ["Al", 0.8576, 0.4865, 0.8155], ["N", 0.6191, 0.0926, 0.9037], ["Si", 0.1859, 0.8752, 0.7154], ["Al", 0.1618, 0.3188, 0.8873], ["N", 0.6681, 0.8367, 0.6478], ["N", 0.1616, 0.5151, 0.7033], ["Al", 0.2399, 0.0642, 0.7749], ["Al", 0.7476, 0.0109, 0.791], ["Al", 0.5006, 0.6743, 0.665], ["Si", 0.3577, 0.6647, 0.8875], ["N", 0.0252, 0.1746, 0.7039], ["N", 0.1444, 0.3046, 0.9622], ["N", 0.5353, 0.3074, 0.903], ["Si", 0.1972, 0.179, 0.7171], ["Si", 0.7064, 0.1195, 0.7311], ["N", 0.1418, 0.7842, 0.8496], ["Al", 0.8226, 0.1479, 0.8915], ["N", 0.9971, 0.4913, 0.9597], ["N", 0.4958, 0.4997, 0.6491], ["Al", 0.6519, 0.1525, 0.9443], ["N", 0.8468, 0.4811, 0.9074], ["N", 0.6551, 0.8172, 0.9627], ["N", 0.8407, 0.6771, 0.6488], ["Al", 0.4732, 0.3793, 0.7893], ["Al", 0.5039, 0.5199, 0.721], ["Si", 0.5842, 0.1682, 0.782], ["N", 0.2877, 0.5539, 0.8091], ["Al", 0.7159, 0.6932, 0.7836], ["Al", 0.6665, 0.0076, 0.6624], ["N", 0.302, 0.5001, 0.8731], ["Al", 0.8099, 0.9723, 0.945], ["N", 0.3288, 0.6833, 0.7546], ["Si", 0.6583, 0.5403, 0.8416], ["N", 0.0012, 0.5068, 0.6505], ["N", 0.6231, 0.8085, 0.797], ["N", 0.4561, 0.8068, 0.8626], ["Al", 0.3248, 0.9965, 0.9457], ["N", 0.6838, 0.5631, 0.7046], ["N", 0.8055, 0.6474, 0.8166], ["N", 0.4892, 0.0181, 0.9621], ["N", 0.848, 0.6478, 0.9609], ["Si", 0.9759, 0.2815, 0.8342], ["Al", 0.0008, 0.4783, 0.8861], ["Al", 0.0299, 0.3477, 0.7192], ["Al", 0.8272, 0.3367, 0.6654], ["N", 0.4645, 0.6583, 0.7041], ["Si", 0.8904, 0.3976, 0.76], ["N", 0.8538, 0.7423, 0.7556], ["N", 0.3246, 0.1882, 0.6465], ["N", 0.3357, 0.6734, 0.6474], ["N", 0.3211, 0.169, 0.9598], ["N", 0.624, 0.0714, 0.8087], ["N", 0.5035, 0.9948, 0.6475], ["N", 0.7044, 0.6141, 0.8768], ["N", 0.9405, 0.1387, 0.8068], ["Al", 0.0157, 0.729, 0.7581], ["N", 0.4966, 0.5071, 0.9589], ["N", 0.1675, 0.18, 0.9094], ["Al", 0.1731, 0.5109, 0.6637], ["N", 0.827, 0.0623, 0.7513], ["N", 0.3007, 0.995, 0.9041], ["N", 0.1687, 0.842, 0.6482], ["N", 0.0053, 0.8258, 0.9067], ["N", 0.75, 0.3362, 0.7844], ["Al", 0.3683, 0.8745, 0.7643], ["Si", 0.6962, 0.4477, 0.887], ["Al", 0.652, 0.1946, 0.8419], ["N", 0.4794, 0.4619, 0.8268], ["Al", 0.5001, 0.3464, 0.9422], ["N", 0.3427, 0.337, 0.7019], ["N", 0.1435, 0.2791, 0.8443], ["N", 0.0013, 0.9967, 0.9597], ["Al", 0.5858, 0.8961, 0.8963], ["N", 0.8212, 0.1998, 0.8541], ["Si", 0.8395, 0.4958, 0.9456], ["Al", 0.0097, 0.1754, 0.6623], ["N", 0.2038, 0.8908, 0.7537], ["N", 0.9802, 0.9459, 0.8586], ["Si", 0.3142, 0.4533, 0.8375], ["Si", 0.317, 0.667, 0.7159], ["Si", 0.3419, 0.339, 0.6638], ["N", 0.0042, 0.0086, 0.6469], ["Al", 0.185, 0.6584, 0.9456], ["N", 0.1682, 0.8234, 0.9605], ["Al", 0.6718, 0.5085, 0.6661], ["Al", 0.0059, 0.6786, 0.6674], ["Si", 0.1618, 0.1689, 0.9467], ["N", 0.8227, 0.154, 0.9588], ["N", 0.5242, 0.5364, 0.7646], ["N", 0.8469, 0.8668, 0.702], ["Si", 0.4946, 0.6695, 0.9486], ["N", 0.1966, 0.0295, 0.7016], ["N", 0.0172, 0.4738, 0.8382], ["N", 0.8422, 0.1787, 0.6486], ["N", 0.6818, 0.3552, 0.6498], ["N", 0.1713, 0.1686, 0.7547], ["Al", 0.9975, 0.321, 0.9451], ["N", 0.9981, 0.3175, 0.9038], ["N", 0.1851, 0.6467, 0.9029], ["Si", 0.8516, 0.0137, 0.7156], ["N", 0.4569, 0.0998, 0.8527], ["N", 0.8305, 0.3113, 0.7229], ["N", 0.0045, 0.7224, 0.7087], ["Al", 0.4503, 0.6506, 0.7814], ["N", 0.7055, 0.4008, 0.8483], ["N", 0.6769, 0.3406, 0.9593], ["N", 0.7854, 0.9565, 0.9034], ["N", 0.3366, 0.6566, 0.9636], ["N", 0.1801, 0.3445, 0.6486], ["N", 0.0399, 0.3631, 0.7604], ["Al", 0.2034, 0.6668, 0.8297], ["Al", 0.997, 0.8189, 0.9467], ["Al", 0.1795, 0.0171, 0.6616], ["N", 0.0031, 0.5715, 0.777], ["Al", 0.1208, 0.0123, 0.8918], ["Al", 0.1607, 0.8001, 0.8906], ["N", 0.4383, 0.1953, 0.7848]]}, "definitions": "The barrier for holes is the channel's valence edge less the insulator's, and that for electrons is the insulator's conduction edge less the channel's. By our own rule, the glass's valence edge passes over one filled level for every 20 anions, which in oxides usually puts it 0.2 to 0.7 eV under the highest, and with nitrogen can put it further. Its conduction edge passes over up to as many empty levels that are spread over fewer than ten atoms.", "run_times": ["r²SCAN and HSE06 on the channel's crystal (8 atoms): 8 s on 16 vCPUs (Intel Xeon).", "melt, quench and vibrations of the glass with PET-MAD, 6 runs (147 atoms): 3,031 to 4,917 s each on 4 vCPUs (AMD EPYC, Intel Xeon).", "r²SCAN relaxation of the glass in the DFT code, 6 runs (147 atoms): 111 to 225 s each on 16 vCPUs (AMD EPYC, Intel Xeon).", "levels of the glass in the DFT code, once with HSE06 and twice with dielectric-dependent PBE0, 6 runs (147 atoms): 266 to 1,274 s each on 16 vCPUs (Intel Xeon).", "melt and quench of the insulator on the channel with PET-MAD, 10 runs (302 atoms): 740 to 1,794 s each on 16 vCPUs (AMD EPYC, Intel Xeon).", "r²SCAN relaxation of the stack in the DFT code, 10 runs (398 atoms): 158 to 605 s each on 16 vCPUs (AMD EPYC, Intel Xeon)."]}